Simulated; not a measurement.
{"formula": "K2Cd3Ge2S8", "space_group": "C2", "property": "refractive index and optical absorption", "method": {"name": "r²SCAN+rVV10 by independent particles, moved to HSE06's gap, without excitons, local fields, phonons or spin–orbit coupling", "program": "dft", "known_error": "In our tests on 54 crystals with direct gaps over 1.2 eV, it missed the refractive index measured below the gap by 3% on average, while Abbe numbers were about a quarter too high, and absorption near the edge was often only half the measured."}, "notes": ["The onsets share the error of HSE06's gap. In our tests on 150 semiconductors to which it gave 1 to 4 eV, HSE06 missed the measured gap by 0.3 eV on average, and was up to about 1 eV too narrow in ionic ones.", "The remaining notes are on the crystal's structure and ground state.", "The gap in r²SCAN+rVV10 is typically 20 to 30% too narrow, by our tests."], "values": {"refractive_index_at_long_wavelengths": 2.23, "electronic_permittivity": 4.97, "refractive_index_at_589_nm": 2.34, "refractive_index_at_589_nm_by_polarisation": {"along b": 2.23, "at 28° from c": 2.37, "at 31° from a": 2.41}, "birefringence_at_long_wavelengths": 0.157, "birefringence_at_589_nm": 0.175, "abbe_number": 15, "onset_of_direct_absorption_at_1_per_μm_eV": 3.28, "onset_above_band_gap_eV": 0.45, "onset_of_direct_absorption_at_10_per_μm_eV": 3.96, "direct_absorption_at_589_nm_per_μm": 0, "efficiency_of_an_ideal_solar_cell_0.5_μm_thick_by_direct_absorption_percent": 2.3}, "structure": {"cell": {"a": 9.34, "b": 8.356, "c": 9.532, "beta": 92.57}, "sites": [["K", "4c", 0.2204, 0, 0.7202], ["Cd", "2a", 0, 0.2677, 0], ["Cd", "2a", 0, 0.732, 0], ["Cd", "2b", 0, 0.666, 0.5], ["Ge", "4c", 0.2378, 0.479, 0.7598], ["S", "4c", 0.0347, 0.3463, 0.749], ["S", "4c", 0.0682, 0.8244, 0.2482], ["S", "4c", 0.2458, 0.1077, 0.0357], ["S", "4c", 0.2505, 0.6415, 0.5781]], "relaxed_in": "r²SCAN+rVV10", "starting_structure": "a calculated one from the Open Quantum Materials Database"}, "ground_state": {"method": "r²SCAN+rVV10", "program": "dft", "energy_above_hull_meV_per_atom": 21, "magnetic_order": "none"}, "notes_on_the_results": {"notes": ["Every transition is moved up by 0.61 eV, which makes the least direct gap 3.10 eV, as in HSE06. The band gap in HSE06 is 2.83 eV, and without phonons nothing is absorbed between the two.", "The transition across r²SCAN+rVV10's least direct gap, at Γ, is allowed: its Kane energy 2|p|²/m is 1.56 eV, as a mean over polarisations.", "Some polarisation reaches 1 per μm at 3.12 eV, and at 3.51 eV all of them do, a spread of 0.38 eV. The first polarisation lies along b and the last at 22° from a, 90° apart.", "Up to 10 eV, the mean ε₂, smoothed by 0.1 eV, has peaks of 6.6 at 5.3 eV and 7.4 at 6.9 eV.", "Sunlight (AM1.5G) offers 2.9 mA/cm² above the band gap of 2.83 eV, of which a film 500 nm thick on a mirror, with no reflection at its front, absorbs 1.0 by direct transitions. With only the radiative loss of a perfect absorber with that gap, a film's efficiency would be 2.3%."]}, "run_times": {"this_property": ["HSE06 single point with band energies (15 atoms, 30 k-points, bands at 4 k-points): 58 s on 16 vCPUs (Intel Xeon).", "r²SCAN+rVV10 single point with independent-particle optics (15 atoms, 48 k-points, 24-point k-mesh for the optics, 145 bands, k·p interpolation between the k-points): 63 s on 4 vCPUs (Intel Xeon).", "r²SCAN+rVV10 single point with independent-particle optics (15 atoms, 48 k-points, 1 k-point for the optics, 27 empty bands): 66 s on 4 vCPUs (Intel Xeon).", "Together these used 24 vCPU-minutes."]}}